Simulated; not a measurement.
{"formula": "NaCoO2", "space_group": "R-3m", "property": "refractive index and optical absorption", "method": {"name": "r²SCAN+U by independent particles, moved to HSE06's gap, without excitons, local fields, phonons or spin–orbit coupling", "program": "dft"}, "notes": ["The onsets share the error of HSE06's gap. In our tests on eight compounds of Cr, Fe, Co or Ni without moments, HSE06's gap was always wider than the measured one, by 0.5 to 2.3 eV, about as much as it lay above plain r²SCAN's.", "Coordinates of k are in the reciprocal axes of the conventional cell.", "The remaining notes are on the crystal's structure and ground state.", "In a compound of low-spin Fe, Co or Ni without moments, the gap in r²SCAN+U can be too wide as well as too narrow."], "caution": "Some of these results are doubtful; see the notes after them.", "values": {"refractive_index_at_long_wavelengths": 2.13, "electronic_permittivity": 4.53, "refractive_index_at_589_nm": 2.21, "refractive_index_at_589_nm_by_polarisation": {"across c": 2.29, "along c": 2.03}, "birefringence_at_long_wavelengths": 0.235, "birefringence_at_589_nm": 0.267, "abbe_number": 19, "onset_of_direct_absorption_at_1_per_μm_eV": 4.21, "onset_above_band_gap_eV": 0.11, "onset_of_direct_absorption_at_10_per_μm_eV": 4.38, "direct_absorption_at_589_nm_per_μm": 0, "efficiency_of_an_ideal_solar_cell_0.5_μm_thick_by_direct_absorption_percent": 0.0}, "structure": {"cell": {"a": 2.88, "c": 15.543}, "sites": [["Na", "3a", 0, 0, 0], ["Co", "3b", 0, 0, 0.5], ["O", "6c", 0, 0, 0.2305]], "relaxed_in": "r²SCAN+U (U = 2.3 eV on Co)", "starting_structure": "a calculated one from the Materials Project"}, "ground_state": {"method": "r²SCAN+U", "program": "dft", "energy_above_hull_meV_per_atom": 0, "magnetic_order": "none"}, "notes_on_the_results": {"notes": ["The shift to HSE06's gap, of 1.33 eV, is probably set by d or f levels. It would then be false for the other transitions, and this spectrum far from the real one.", "Every transition is moved up by 1.33 eV, which makes the least direct gap 4.21 eV, as in HSE06. The band gap in HSE06 is 4.09 eV, and without phonons nothing is absorbed between the two.", "The transition across r²SCAN+U's least direct gap, at a point near k = (0.23, 0, 1.11), is weak: its Kane energy 2|p|²/m is 0.26 eV, as a mean over polarisations (0.14 across c and 0.51 along c). The first transition at that point whose mean Kane energy is 1 eV or more lies 1.32 eV higher.", "The polarisations' onsets lie close together: their spread, from where one reaches 1 per μm to where all do, is 0.01 eV.", "Up to 11 eV, the mean ε₂, smoothed, has 6 peaks, of which the lowest in energy and the most prominent are 6.6 at 5.1 eV, 9.3 at 5.7 eV, 6.1 at 7.1 eV and 6.6 at 7.6 eV.", "If this gap lies between the filled and the empty d levels of Co, HSE06 may overstate it, since in pyrite it sets such levels over 1 eV farther apart than GW does (Zhang and Jiang, 2021, Front. Chem. 9, 747972). The onsets would then be too high, and the index too low."], "on_the_method": {"known_error": "In our test on pyrite, in which so large a shift was set by d levels, this method put the edge of absorption over 1 eV too high."}}, "run_times": {"this_property": ["HSE06 single point with band energies (4 atoms, 256 k-points, bands at 4 k-points): 8 s on 16 vCPUs (AMD EPYC).", "r²SCAN+U single point with independent-particle optics, 2 runs (4 atoms, 1,323 k-points): 10 s (1 k-point for the optics, 12 empty bands) and 83 s (16 empty bands) on 4 vCPUs (AMD EPYC).", "Together these used 8.3 vCPU-minutes."]}}